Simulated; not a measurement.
{"formula": "Hf2TiSe6", "space_group": "C2/m", "property": "infrared spectrum", "method": {"name": "r²SCAN+rVV10, from the harmonic vibrations at Γ and the Born charges, with the response to a field in r²SCAN", "program": "dft", "known_error": "In our tests of r²SCAN on 200 measured infrared and Raman lines of 41 crystals, half of the frequencies were within 1.6% and nine in ten within 7%, soft ones worst, but no intensity was compared with a measurement."}, "notes": ["By symmetry, the optical modes are 8Ag + 4Bg, seen in Raman spectra alone; and 4Au + 8Bu, seen in infrared spectra alone.", "Only a few kinds of bond are examined in naming a mode's motion, so it may also stretch others.", "The lines are at their harmonic, transverse frequencies, and a negative one is imaginary. Stability away from Γ wasn't calculated. Intensities are areas, averaged over directions and for a mole of the formula as it's written. A relative one has the largest as 100, and is null where symmetry forbids the line. Brackets give the direction of the field that is absorbed. Only the main shares of the kinetic energy are given.", "The remaining notes are on the crystal's structure and ground state.", "With spin–orbit coupling a gap in r²SCAN+rVV10 is usually too narrow, so it needn't be nearer the real one than the gap without."], "caution": "Some of these results are doubtful; see the notes after them.", "structure": {"cell": {"a": 16.48, "b": 3.692, "c": 7.654, "beta": 105.94}, "sites": [["Hf", "4i", 0.3354, 0, 0.669], ["Ti", "2a", 0, 0, 0], ["Se", "4i", 0.1621, 0, 0.0808], ["Se", "4i", 0.1664, 0, 0.5824], ["Se", "4i", 0.5021, 0, 0.7652]], "relaxed_in": "r²SCAN+rVV10", "starting_structure": "a calculated one from the Alexandria database"}, "values": {"infrared_active_lines": 12, "strongest_line_cm-1": null}, "ground_state": {"method": "r²SCAN+rVV10", "program": "dft", "energy_above_hull_meV_per_atom": 21, "magnetic_order": "none"}, "notes_on_the_results": {"notes": ["In r²SCAN+rVV10 the least direct gap is only 0.22 eV, under our limit of 0.3 eV, below which the response to a field may not be converged. So the spectrum's numbers are only as calculated, and the instability is unsure too. None but the number of lines counts as a value.", "The mode at 61i cm⁻¹ would give the strongest line if its frequency were real. The second strongest line, at 91 cm⁻¹, is 84% as strong as the strongest, so a small error could make them change places.", "The Born charges, as means over directions and each element's atoms, are 5.32 for Hf, 6.13 for Ti and −2.79 for Se. A line's dipole needn't follow from the mean Born charges, since their principal values run from 1.64 to 7.68 for Hf, from 1.70 to 9.47 for Ti and from −4.72 to −0.76 for Se.", "An imaginary frequency means that in r²SCAN+rVV10 the crystal would distort along that vibration. Moving the atoms along the vibration at 61i cm⁻¹ would lower the space group to C2.", "The highest longitudinal wave lies at 283 cm⁻¹.", "Spin–orbit coupling closes the gap in r²SCAN+rVV10, so these values, which leave it out, may be far off.", "The remaining notes are on the crystal's structure and ground state.", "In r²SCAN+rVV10, a gap as narrow as this crystal's is often half the real one, or less."]}, "run_times": {"this_property": ["r²SCAN+rVV10 finite-difference Γ-point phonons with their ground state (9 atoms, 200 k-points): 2.5 min on 16 vCPUs (AMD EPYC).", "r²SCAN DFPT permittivity and Born charges with their ground state (9 atoms, 200 k-points, 1,500-point k-mesh for the density and further k-points of its own for the field's response): 60 s on 32 vCPUs (AMD EPYC).", "Together these used 72 vCPU-minutes."]}}